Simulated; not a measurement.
{"formula": "Sc4Ru2GaSn", "space_group": "R-3m", "property": "relaxed structure and formation energy", "method": {"name": "r²SCAN", "program": "dft", "known_error": "On alloys and other crystals with few anions or none in our tests, it missed measured formation enthalpies by 0.05 eV per atom and volumes by 1.5% on average. Its competing phases and elements may have used any of our builds. Put on one zero, their energies agreed within 0.13 meV per atom in nine of ten, but about one magnetic run in fifty ended in another state."}, "notes": ["A learned potential took the relaxation's first steps, and DFT finished it. No distortion of lower symmetry was looked for, except any that an order of spins or orbitals brings, so the crystal may be unstable against one.", "The values with spin–orbit coupling rest on a further run, with no atom moved. All the others leave it out.", "The hull is built from a list of measured and predicted phases of these elements, in the same method. Most of those were relaxed by a learned potential and then loosely by DFT, which in a few left the potential's cell as it was.", "In our tests the cohesive energies of 22 transition metals missed by 0.4 eV per atom on average, and a compound carries its elements' errors in proportion.", "The states at the Fermi level are averaged over about 0.1 eV.", "A label such as Sc1 counts that element's sites, in the structure's order.", "Our list of phases has no other structure of this formula, so none was compared.", "r²SCAN puts grey tin, the reference for Sn, about 0.1 eV per atom too far below white tin, the metal (against the real difference in Mehl et al., arXiv:2010.07168). So a metal's formation energy can be about 0.1 eV too high for each Sn atom, as our fit to measured intermetallics also finds, with a wide scatter. That changes its energy above the hull only where elemental Sn is a competing phase."], "structure": {"cell": {"a": 4.68, "c": 23.021}, "sites": [["Sc", "6c", 0, 0, 0.121], ["Sc", "6c", 0, 0, 0.3717], ["Ru", "6c", 0, 0, 0.2499], ["Ga", "3a", 0, 0, 0], ["Sn", "3b", 0, 0, 0.5]], "relaxed_in": "r²SCAN", "before_relaxation": {"source": "a calculated one from the Alexandria database", "space_group": "R-3m", "cell": {"a": 4.708, "c": 23.073}, "sites": [["Sc", "6c", 0, 0, 0.1213], ["Sc", "6c", 0, 0, 0.3716], ["Ru", "6c", 0, 0, 0.2497], ["Ga", "3a", 0, 0, 0], ["Sn", "3b", 0, 0, 0.5]]}}, "values": {"formation_energy_eV_per_atom": -0.603, "energy_above_hull_meV_per_atom": 93, "cohesive_energy_eV_per_atom": 4.95, "band_gap_eV": 0.0, "states_at_fermi_level_per_eV_per_atom": 0.46, "unenhanced_sommerfeld_coefficient_mJ_per_K2_per_mol_of_atoms": 1.08, "density_g_per_cm3": 6.51, "volume_Å3_per_atom": 18.2, "magnetic_order": "none", "formation_energy_with_spin_orbit_eV_per_atom": -0.602, "band_gap_with_spin_orbit_eV": 0.0, "states_at_fermi_level_with_spin_orbit_per_eV_per_atom": 0.46, "dimensions_of_bonding": 3, "is_polar": false, "nearest_neighbours_Å": {"Sc–Ga": 2.79, "Sc–Ru": 2.8, "Sc–Sn": 2.9}, "neighbours": {"Sc1": "1 Ga at 2.79 Å, 4 Ru (3 at 2.84 and 1 at 2.97 Å), 3 Sn at 2.90 Å and 6 Sc (3 at 3.30 and 3 at 3.42 Å)", "Sc2": "4 Ru (1 at 2.80 and 3 at 2.89 Å), 3 Ga at 2.84 Å, 1 Sn at 2.95 Å and 6 Sc (3 at 3.23 and 3 at 3.30 Å)", "Ru": "8 Sc at 2.80 to 2.97 Å, 3 Sn at 3.31 Å and 3 Ga at 3.32 Å", "Ga": "8 Sc (2 at 2.79 and 6 at 2.84 Å) and 6 Ru at 3.32 Å", "Sn": "8 Sc (6 at 2.90 and 2 at 2.95 Å) and 6 Ru at 3.31 Å"}, "lowest_mixture_of_other_formulas": [{"formula": "Sc3Ru2Ga", "space_group": "P4/mmm", "share_of_atoms": 0.45, "formation_energy_eV_per_atom": -0.678, "structure_is_from": "OQMD"}, {"formula": "Sc5Sn3", "space_group": "P6_3/mcm", "share_of_atoms": 0.2, "formation_energy_eV_per_atom": -0.753, "structure_is_from": "the Materials Project"}, {"formula": "Sc2RuGa", "space_group": "P4/mmm", "share_of_atoms": 0.2, "formation_energy_eV_per_atom": -0.706, "structure_is_by_analogy": true}, {"formula": "ScRuSn", "space_group": "I4/mmm", "share_of_atoms": 0.15, "formation_energy_eV_per_atom": -0.657, "structure_is_from": "OQMD"}], "energy_above_that_mixture_meV_per_atom": 93}, "notes_on_the_results": {"notes": ["The formation energy is relative to hcp Sc (ferromagnetic in r²SCAN, unlike the real metal; the moments lower that metal by about 40 meV per Sc atom), hcp Ru, α-Ga and grey Sn.", "No lower state came from starting with parallel or opposed spins. The first, coarse run had moments, which died in the relaxation."]}, "run_times": {"relaxation_and_ground_state": ["The learned potential PET-MAD, first guess at the structure, which DFT may not use (8 atoms): 15 s on 4 vCPUs (AMD EPYC).", "r²SCAN single point, 9 runs: from 7 s (8 atoms, 256 k-points, light settings) to 35 s (16 atoms, 128 k-points, spin-polarised, light settings) on 4 vCPUs (AMD EPYC), summing to 2.8 min.", "r²SCAN single point, 2 runs (16 atoms, 128 k-points, spin-polarised, light settings): 17 to 19 s each on 16 vCPUs (AMD EPYC).", "r²SCAN relaxation, 2 runs (8 atoms, 256 k-points, spin-polarised, 5 steps): 14 to 16 s each on 16 vCPUs (AMD EPYC).", "r²SCAN single point with band energies (8 atoms, 338 k-points, bands at 154 k-points): 19 s on 4 vCPUs (AMD EPYC).", "r²SCAN single point with density of states (8 atoms, 108 k-points, 864-point k-mesh for the density of states): 14 s on 4 vCPUs (AMD EPYC).", "r²SCAN+SOC single point with density of states (8 atoms, 108 k-points, 864-point k-mesh for the density of states): 11 s on 16 vCPUs (Intel Xeon).", "Together these used 35 vCPU-minutes."]}}